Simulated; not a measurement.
{"fragment": "SiHOC(CF3)(CHC(CF3)(O))", "formula": "SiC5H2O2F6", "face": "Cu(111)", "about": "Part of a network of reactions for the thermal atomic layer deposition of Cu on itself. The slab was cut from the crystal at rev-vdW-DF2's lattice (a = 3.608 Å), and is 6.2 Å thick, with its lowest 50% of atoms held. In rev-vdW-DF2's tests of this slab with Cl, CO and an adatom, a finer k-mesh than the energies' moved an energy of adsorption by up to 0.02 eV (1.4%), a wider cell (where the site was the same) by 0.03 eV (2.2%), and more held layers by 0.04 eV (3.0%), where the percentages are of those energies' mean size.", "method": "Plane-wave PAW DFT. rev-vdW-DF2 made the structures and vibrations, from starts that learned potentials proposed, and r²SCAN+rVV10, optB88-vdW and RPBE are single points on those structures. optB88-vdW is close kin to rev-vdW-DF2, so their agreement shows little, and RPBE has no dispersion, so it binds large fragments too weakly. A star marks what is adsorbed. Each fragment is alone in its cell on a clean face, where a film that grows is crowded and rough. Energies are electronic, with no zero-point energy unless they say so. The slab is Cu100, with its lowest 50 atoms held, in a cell of 1.41 nm² by 25 Å, with a dipole correction. Its k-mesh is 2×2 shifted for structures and 3×3 shifted for energies, which are extrapolated from a Gaussian smearing of 0.2 eV. Each energy had a search for lower electronic states. rev-vdW-DF2's also tested for a magnet, and the other methods have spin only where it found one. Free molecules and solids were relaxed in rev-vdW-DF2 too, in cells and meshes of their own, and each method has one cutoff for them and the slab. Atoms count as bonded within 1.22 times the sum of their covalent radii plus 0.1 Å, and hollows of different stacking aren't told apart. Wavenumbers are with the slab held still, so by the reduced mass the stretch of a bond to one of its atoms is too low, by up to about half where that atom is much the lighter.", "search": "The learned potential PET-MAD relaxed 112 starts, which were made by docking it at random sites. It then tried 96 changes to the lowest. Another learned potential relaxed 144 more starts. DFT relaxed 4 of the proposed structures.", "known_errors": ["Against 9 binding energies of H, O and small molecules on Ru, Rh and Ir, derived from measurements, the mean absolute error was 0.33 eV (29% of the mean size) in rev-vdW-DF2, 0.49 (43%) in r²SCAN+rVV10, 0.33 (29%) in optB88-vdW and 0.29 (25%) in RPBE. In rev-vdW-DF2, all of them were too strong. RPBE's error is mostly that of NH₃ and two alkanes, which it binds too weakly or not at all. In rev-vdW-DF2, 7 differences between them of over 0.2 eV (0.61 on average) were 25% off, and 100% had the right sign. So rev-vdW-DF2 missed our pass mark (0.2 eV and 25%, with differences under 50% off and 85% right in sign). Trends between faces are barely tested. No measured case had a halogen, a precursor or a large ligand, or was on Mo or a compound.", "A random 75 early fragments were searched again, about three times as hard and from another seed. In rev-vdW-DF2 that found a state over 0.1 eV lower (3% of a mean formation energy) in 6 of them, by at most 0.8 eV. The larger ones among them had had about 50 to 65 starts on PET-MAD, where later ones have 112."], "first_starts_that_became_something_else_on_PET-MAD": {"cyclo[C(CF3)CHC(CF3)OSiHO]*": 8, "cyclo[C(CF3)(CHC(CF3)(O))OSiH]*": 5, "SiOC(CF3)(CHC(CF3)(O))* + H*": 2, "cyclo[C(CF3)CHC(CF3)OSiO]* + H*": 1}, "formation_energy_eV": {"reaction": "2 H2O(g) + 5 CH4(g) + SiH4(g) + 6 HF(g) → SiHOC(CF3)(CHC(CF3)(O))* + 16 H2(g)", "rev-vdW-DF2": 8.87, "r²SCAN+rVV10": 9.01, "optB88-vdW": 8.56, "RPBE": 12.67, "range": "4.11 eV, 42% of their mean size (0.45 eV without RPBE)", "signs": "agree"}, "in_rev-vdW-DF2": {"bonded": "O to 2 Cu; C to 1 Cu (×2); Si to 3 Cu", "bonds_to_the_slab_Å": {"O1–Cu(s)": [2.11, 2.23], "C2–Cu(s)": [2.26], "C5–Cu(s)": [2.08], "Si7–Cu(s)": [2.27, 2.44, 2.51]}, "own_bonds_Å": {"O1–C2": 1.32, "C2–C3": 1.4, "C3–C5": 1.47, "C5–O6": 1.42, "O6–Si7": 1.66, "Si7–H8": 1.5, "C5–C9": 1.53, "C9–F10": 1.36, "C9–F11": 1.37, "C9–F12": 1.36, "C2–C13": 1.53, "C13–F14": 1.36, "C13–F15": 1.36, "C13–F16": 1.35}, "bader_charge_e": -0.69, "bader_charges_e": {"O1": -1.08, "C2": 0.62, "C3": -0.09, "C5": 0.38, "O6": -1.29, "Si7": 1.65, "C9": 1.72, "F10": -0.64, "F11": -0.65, "F12": -0.61, "C13": 1.73, "F14": -0.65, "F15": -0.64, "F16": -0.61}, "work_function_eV": {"clean": 5.04, "with_it": 5.33}, "d_band_centre_of_the_bonded_atoms_when_clean_eV": -2.45, "largest_move_of_a_slab_atom_Å": 0.18, "wavenumbers_cm-1": "28 43 47 55 69 80 86 107 123 134 188 200 232 263 277 287 304 317 359 391 419 441 468 503 534 546 592 618 642 698 711 783 791 830 887 979 1028 1054 1068 1081 1087 1140 1168 1211 1312 1437 2124 3078", "poses_and_their_eV_above_it_on_the_structures_mesh": [["O to 2 Cu; C to 1 Cu (×2); Si to 3 Cu", 0.0], ["O to 3 Cu; C to 1 Cu; Si to 3 Cu", 0.07], ["O to 1 Cu; C to 1 Cu (×2); Si to 2 Cu", 0.11], ["O to 3 Cu; C to 1 Cu; Si to 3 Cu", 0.17]], "structure_Å": "O1 0.00 0.00 1.79; C2 -1.06 -0.66 2.21; C3 -2.37 -0.15 2.29; H4 -3.13 -0.82 2.68; C5 -2.71 1.28 2.21; O6 -1.70 2.12 2.74; Si7 -0.69 3.10 1.86; H8 0.08 3.72 2.99; C9 -3.96 1.60 3.02; F10 -4.35 2.89 2.87; F11 -5.02 0.81 2.67; F12 -3.76 1.40 4.35; C13 -0.78 -1.91 3.06; F14 0.29 -2.62 2.62; F15 -1.84 -2.75 3.13; F16 -0.48 -1.52 4.33; Cu(s) 0.84 -0.89 0.07; Cu(s) -0.37 1.38 0.07; Cu(s) -1.84 -0.97 0.11; Cu(s) -3.03 1.37 0.15; Cu(s) -1.76 3.63 -0.07; Cu(s) 0.83 3.54 0.01"}, "run_times": ["a search for a fragment's poses with the learned potential PET-MAD (116 atoms): 882 s on 16 vCPUs (AMD EPYC).", "relaxations with a learned potential, and not DFT (116 atoms): 49 s on one shared H100.", "rev-vdW-DF2 relaxation of a slab, 5 runs (100 to 116 atoms): 52 to 945 s each on 16 vCPUs (AMD EPYC, Intel Xeon).", "rev-vdW-DF2 single point on a slab, with a search for lower electronic states, 4 runs (100 to 116 atoms): 39 to 1,834 s each on 16 vCPUs (AMD EPYC, Intel Xeon).", "r²SCAN+rVV10 single point on a slab, with a search for lower electronic states, 2 runs (100 to 116 atoms): 264 to 970 s each on 16 vCPUs (AMD EPYC, Intel Xeon).", "optB88-vdW single point on a slab, with a search for lower electronic states, 2 runs (100 to 116 atoms): 194 to 313 s each on 16 vCPUs (Intel Xeon).", "RPBE single point on a slab, with a search for lower electronic states, 2 runs (100 to 116 atoms): 118 to 179 s each on 16 vCPUs (Intel Xeon).", "rev-vdW-DF2 force constants of an adsorbate by finite differences in the DFT code, 3 runs (116 atoms): 1,104 to 2,484 s each on 16 vCPUs (AMD EPYC, Intel Xeon)."]}